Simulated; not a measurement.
{"material": "amorphous SiO₂/largely crystalline HfO₂ with an oxide layer of 75% Ti and 25% Li", "family": "dipole layers between amorphous silica and largely crystalline hafnia", "design": {"dopant": "Li", "codopant": "Ti", "share": 75}, "added_cations_1e14_per_cm2": {"Li": 1.81, "Ti": 5.44}, "method": "Learned potentials made this structure. NEP89 quenched the two films, and PET-MAD relaxed them, and then, with every mass set to 25 u, melted the middle of the stack at 5000 K, held it at 3200 K for 4.5 ps, cooled it to 1400 K in 9 ps and then to 100 K, and relaxed it. r²SCAN at 500 eV (PAW, Γ point, dipole correction) then relaxed it for up to 12 steps, towards 0.12 eV/Å. Atoms tagged 0 stayed where the potentials put them, and those tagged 2 moved as one body. The undoped stacks' and crystalline oxides' values were calculated beforehand in the DFT code, with the same PAW files. A threshold shift is the vacuum step of a blank, which is the same stack with a layer of HfO₂, less this stack's.", "check_against_measurements": "This method missed its check: for six elements, differences between mean shifts were 0.32 V off, where 0.25 was allowed and predicting no change gives 0.44. That supports a large change's direction, and not its size. The other quantities are unchecked. No measured shift was compared for Li. Measured with Ti alone, in other stacks: about +0.25 V for 1 nm of its oxide (Maeng et al., Applied Physics Letters 96, 082905, 2010).", "limits": "There is no silicon channel, gate metal or fixed charge, and the layer was put at the interface by hand. The potentials have no explicit long-range electrostatics. PET-MAD's energies favour large dipoles more than r²SCAN's do, so it probably exaggerates differences between layers. The slab's free faces can set its gap. The melt's height is fixed by an assumed volume for each oxide, which the added thickness mostly repeats.", "note": "This is one small glass. Its step scatters from glass to glass by 0.6 to 1.2 V, depending on the layer, so only the mean of many is a prediction. A state's shares are as the DFT code divides it among the atoms, and another division would give other shares.", "zero_of_the_shifts": "The blank only adds HfO₂ to HfO₂, which should shift nothing, yet its vacuum step lies 0.26 ± 0.05 V from that of the stack with no layer, for an unknown cause. So the zero of these shifts is unsure by about that much, and those from the blank were mostly more negative than the measured ones.", "threshold_shift_of_all_cells_V": {"mean": -0.454, "standard_error": 0.077, "cells": 128, "mean_from_the_stack_with_no_layer": -0.189}, "r2SCAN": {"vacuum_step_hafnia_less_silica_eV": -0.538, "slab_gap_eV": 3.078, "highest_filled_state_shares": {"Si": 0.0, "O": 0.95, "Hf": 0.05, "Ti": 0.0, "Li": 0.0}, "lowest_empty_state_shares": {"Si": 0.01, "O": 0.2, "Hf": 0.03, "Ti": 0.77, "Li": 0.0}, "threshold_shift_V": -1.483, "largest_force_left_eV_per_angstrom": 0.068, "dopants": {"Li": {"effective_coordination_number": 3.22, "oxygen_bond_angstrom": 2.068, "share_of_its_oxygens_on_Si": 0.88, "share_of_its_oxygens_on_Hf": 0.25}, "Ti": {"effective_coordination_number": 4.39, "oxygen_bond_angstrom": 1.87, "share_of_its_oxygens_on_Si": 0.32, "share_of_its_oxygens_on_Hf": 0.6}}, "Si_O_Si_bridges": 43, "oxygens_on_one_Si": 10, "O_O_bonds": 0}, "structure_from_the_learned_potentials": {"cell_angstrom": [10.5, 10.5, 28.0], "elements": "Si O O Si O O Si O O O O O O O O O O O Si Si O Si O O O O Si Si O O Si O O Si Si O Si O Si Si O O O O Si Si O O O O O O O Si Si O O O Si Si Si O O Si O O O Si O O O Si O Hf Hf O Hf O O O Hf O O Hf O O O O O O Hf Hf Hf O O O O Hf O Hf Hf O O Hf Hf O O Hf O Hf Hf O Hf O Hf O Hf O O O O O Hf O O Hf O O O Hf O O O O O O O O O O O Hf O Hf Ti O O Ti O O O Li O O O O Ti O Ti Li O Ti Ti O O", "tags": "110110010111001001101111011001000100010100000111100100100011011010001010111222122112212221121211222211121221122221121111221122121121211221221112111111111111111111111", "positions_angstrom": [[3.48, 9.396, 13.097], [3.4, 6.962, 9.541], [6.627, 9.704, 5.32], [9.32, 1.939, 11.822], [6.664, 8.757, 13.686], [6.718, 4.893, 7.514], [4.509, 2.993, 8.227], [5.909, 2.868, 9.025], [7.6, 8.615, 7.612], [2.324, 2.027, 14.148], [5.046, 5.778, 11.756], [7.388, 9.334, 10.171], [5.556, 5.339, 5.176], [1.045, 4.351, 5.837], [4.36, 9.613, 9.667], [8.348, 3.036, 8.177], [1.243, 9.675, 5.451], [7.164, 4.785, 10.162], [9.846, 6.251, 10.088], [0.204, 8.68, 6.227], [3.667, 8.386, 11.776], [8.663, 9.724, 11.088], [2.166, 6.214, 12.106], [8.626, 7.13, 9.54], [4.457, 6.346, 7.296], [8.239, 0.716, 11.589], [3.348, 8.443, 10.186], [7.862, 9.688, 6.397], [9.864, 2.401, 6.14], [9.922, 4.911, 9.198], [4.021, 10.445, 8.336], [7.293, 3.114, 5.729], [2.915, 6.08, 5.203], [0.281, 3.59, 9.611], [3.371, 5.82, 8.359], [4.822, 3.277, 6.647], [7.117, 3.914, 8.757], [9.98, 9.737, 10.175], [1.555, 5.878, 6.093], [6.422, 6.056, 10.95], [3.652, 4.265, 8.776], [3.831, 10.454, 5.216], [1.917, 5.953, 7.674], [3.85, 1.557, 8.426], [6.113, 4.17, 6.175], [1.012, 5.093, 12.061], [6.152, 7.146, 9.716], [10.041, 5.767, 11.652], [4.35, 0.255, 12.984], [1.891, 1.73, 6.069], [5.171, 9.845, 7.355], [1.327, 4.072, 10.789], [8.015, 0.734, 6.885], [0.844, 2.901, 6.574], [7.893, 7.763, 13.237], [9.223, 9.119, 5.719], [2.683, 10.059, 7.501], [0.941, 3.118, 8.187], [0.548, 8.797, 9.411], [7.37, 8.076, 9.139], [2.395, 0.167, 6.014], [0.575, 7.246, 9.835], [8.883, 8.742, 12.354], [8.362, 2.306, 6.706], [1.976, 9.264, 9.951], [4.749, 7.971, 5.297], [0.517, 7.113, 5.836], [4.431, 6.442, 5.682], [7.403, 6.632, 12.139], [0.293, 8.938, 7.834], [9.825, 2.52, 10.395], [5.069, 9.499, 5.756], [10.439, 7.148, 19.244], [6.506, 8.926, 18.622], [9.02, 0.126, 16.736], [3.802, 8.984, 21.004], [4.919, 7.236, 21.293], [6.284, 0.233, 22.765], [3.998, 8.234, 14.128], [3.8, 5.49, 21.004], [4.917, 0.235, 21.29], [8.587, 7.1, 14.553], [4.534, 0.168, 15.53], [7.583, 8.978, 22.394], [3.802, 1.987, 21.002], [2.704, 1.716, 17.917], [9.052, 5.482, 21.005], [6.328, 1.979, 20.807], [8.727, 0.229, 22.816], [3.767, 3.07, 15.726], [8.7, 7.172, 16.654], [2.334, 8.983, 22.398], [1.141, 5.528, 18.549], [3.478, 3.737, 22.817], [5.449, 7.023, 15.717], [10.196, 5.7, 17.012], [8.727, 3.727, 22.814], [4.917, 3.738, 21.29], [8.732, 7.231, 22.822], [7.579, 1.978, 22.391], [3.966, 0.239, 17.516], [7.39, 8.924, 16.461], [2.315, 3.893, 18.988], [2.331, 1.985, 22.393], [4.013, 6.913, 17.395], [1.035, 3.735, 22.766], [9.054, 8.978, 21.004], [0.923, 8.863, 18.645], [5.86, 2.359, 14.014], [10.171, 7.23, 21.296], [10.167, 3.73, 21.291], [1.082, 8.974, 20.813], [7.582, 5.48, 22.394], [9.944, 8.781, 17.172], [6.708, 1.944, 18.782], [3.483, 7.237, 22.824], [0.818, 2.216, 18.497], [7.669, 7.291, 18.547], [8.569, 3.619, 15.416], [2.387, 9.577, 17.546], [6.33, 8.977, 20.809], [6.29, 7.231, 22.767], [3.868, 3.537, 17.757], [5.061, 5.224, 17.454], [6.285, 3.734, 22.765], [2.331, 5.486, 22.396], [0.161, 0.259, 19.057], [1.078, 1.979, 20.809], [5.141, 0.127, 19.195], [2.042, 4.023, 15.182], [6.33, 5.48, 20.808], [0.136, 0.392, 15.491], [1.08, 5.479, 20.811], [10.266, 3.903, 19.077], [0.781, 4.448, 13.538], [3.478, 0.236, 22.815], [9.051, 1.978, 21.001], [1.938, 9.735, 13.394], [1.04, 7.23, 22.772], [1.036, 0.235, 22.766], [4.94, 8.858, 17.265], [6.62, 5.424, 18.683], [5.161, 7.163, 19.122], [10.168, 0.229, 21.291], [9.155, 4.001, 17.201], [9.348, 1.992, 17.514], [3.409, 5.297, 14.176], [7.673, 2.433, 14.409], [0.786, 3.344, 16.628], [8.531, 2.962, 12.801], [7.97, 0.86, 15.146], [6.226, 10.474, 12.679], [7.65, 0.14, 18.435], [7.772, 5.392, 16.962], [5.265, 3.641, 19.275], [7.737, 3.663, 18.607], [5.698, 8.662, 15.359], [2.372, 7.189, 18.545], [3.769, 6.456, 12.962], [9.309, 4.706, 13.791], [0.038, 1.276, 12.622], [1.04, 0.704, 14.01], [4.27, 1.647, 14.502], [5.356, 1.969, 17.377], [2.613, 5.314, 16.806]]}, "structure_after_r2SCAN": {"cell_angstrom": [10.5, 10.5, 28.0], "elements": "Si O O Si O O Si O O O O O O O O O O O Si Si O Si O O O O Si Si O O Si O O Si Si O Si O Si Si O O O O Si Si O O O O O O O Si Si O O O Si Si Si O O Si O O O Si O O O Si O Hf Hf O Hf O O O Hf O O Hf O O O O O O Hf Hf Hf O O O O Hf O Hf Hf O O Hf Hf O O Hf O Hf Hf O Hf O Hf O Hf O O O O O Hf O O Hf O O O Hf O O O O O O O O O O O Hf O Hf Ti O O Ti O O O Li O O O O Ti O Ti Li O Ti Ti O O", "tags": "110110010111001001101111011001000100010100000111100100100011011010001010111222122112212221121211222211121221122221121111221122121121211221221112111111111111111111111", "positions_angstrom": [[3.642, 9.277, 13.023], [3.416, 6.951, 9.521], [6.627, 9.704, 5.32], [9.443, 1.852, 11.733], [6.887, 8.702, 13.505], [6.718, 4.893, 7.514], [4.509, 2.993, 8.227], [5.905, 2.876, 9.025], [7.6, 8.615, 7.612], [2.508, 1.922, 13.908], [5.113, 5.686, 11.668], [7.435, 9.283, 10.187], [5.556, 5.339, 5.176], [1.045, 4.351, 5.837], [4.391, 9.609, 9.652], [8.348, 3.036, 8.177], [1.243, 9.675, 5.451], [7.234, 4.756, 10.143], [9.883, 6.244, 10.076], [0.204, 8.68, 6.227], [3.786, 8.278, 11.708], [8.752, 9.674, 11.047], [2.233, 6.194, 12.056], [8.67, 7.107, 9.484], [4.457, 6.346, 7.296], [8.315, 0.647, 11.588], [3.394, 8.425, 10.157], [7.862, 9.688, 6.397], [9.864, 2.401, 6.14], [9.949, 4.903, 9.193], [4.021, 10.445, 8.336], [7.293, 3.114, 5.729], [2.915, 6.08, 5.203], [0.301, 3.58, 9.598], [3.371, 5.82, 8.359], [4.822, 3.277, 6.647], [7.117, 3.914, 8.757], [10.027, 9.785, 10.092], [1.555, 5.878, 6.093], [6.48, 6.018, 10.894], [3.652, 4.265, 8.776], [3.831, 10.454, 5.216], [1.917, 5.953, 7.674], [3.85, 1.557, 8.426], [6.113, 4.17, 6.175], [1.078, 5.076, 12.017], [6.186, 7.109, 9.67], [10.104, 5.751, 11.632], [4.485, 0.126, 12.78], [1.891, 1.73, 6.069], [5.171, 9.845, 7.355], [1.364, 4.045, 10.754], [8.015, 0.734, 6.885], [0.844, 2.901, 6.574], [8.087, 7.662, 13.099], [9.223, 9.119, 5.719], [2.683, 10.059, 7.501], [0.941, 3.118, 8.187], [0.592, 8.796, 9.4], [7.403, 8.049, 9.126], [2.395, 0.167, 6.014], [0.603, 7.249, 9.828], [9.097, 8.622, 12.222], [8.362, 2.306, 6.706], [2.02, 9.249, 9.956], [4.749, 7.971, 5.297], [0.517, 7.113, 5.836], [4.431, 6.442, 5.682], [7.5, 6.568, 12.033], [0.293, 8.938, 7.834], [9.881, 2.439, 10.296], [5.069, 9.499, 5.756], [10.709, 6.921, 18.941], [6.782, 8.722, 18.364], [9.286, -0.083, 16.529], [4.099, 8.752, 20.719], [5.216, 7.004, 21.007], [6.581, 0.001, 22.48], [4.178, 8.102, 14.037], [4.097, 5.258, 20.719], [5.214, 0.003, 21.005], [8.796, 6.934, 14.361], [4.757, 0.026, 15.283], [7.88, 8.746, 22.108], [4.099, 1.755, 20.717], [2.954, 1.49, 17.607], [9.349, 5.25, 20.719], [6.625, 1.747, 20.521], [9.024, -0.003, 22.53], [3.991, 2.909, 15.477], [8.996, 6.964, 16.462], [2.631, 8.751, 22.112], [1.423, 5.295, 18.29], [3.775, 3.505, 22.531], [5.761, 6.812, 15.44], [10.482, 5.487, 16.735], [9.024, 3.495, 22.529], [5.213, 3.506, 21.005], [9.028, 6.999, 22.536], [7.876, 1.746, 22.106], [4.224, 0.025, 17.249], [7.66, 8.732, 16.258], [2.589, 3.635, 18.734], [2.628, 1.753, 22.107], [4.264, 6.706, 17.128], [1.332, 3.503, 22.481], [9.35, 8.746, 20.718], [1.217, 8.629, 18.364], [6.079, 2.16, 13.763], [10.468, 6.998, 21.011], [10.464, 3.498, 21.006], [1.379, 8.742, 20.528], [7.879, 5.248, 22.108], [10.242, 8.583, 16.889], [7.001, 1.74, 18.504], [3.78, 7.005, 22.538], [1.096, 1.981, 18.247], [7.944, 7.091, 18.309], [8.767, 3.402, 15.255], [2.677, 9.317, 17.248], [6.627, 8.745, 20.524], [6.587, 6.999, 22.481], [4.143, 3.323, 17.503], [5.314, 5.017, 17.171], [6.582, 3.502, 22.479], [2.628, 5.254, 22.111], [0.452, 0.023, 18.77], [1.375, 1.747, 20.523], [5.419, -0.083, 18.91], [2.219, 3.845, 14.985], [6.626, 5.248, 20.523], [0.419, 0.31, 15.357], [1.376, 5.247, 20.525], [10.542, 3.692, 18.815], [0.877, 4.378, 13.463], [3.774, 0.004, 22.53], [9.348, 1.746, 20.715], [2.097, 9.578, 13.321], [1.337, 6.998, 22.486], [1.333, 0.003, 22.481], [5.202, 8.649, 17.004], [6.876, 5.219, 18.407], [5.438, 6.942, 18.832], [10.464, -0.003, 21.006], [9.429, 3.783, 17.0], [9.581, 1.778, 17.32], [3.542, 5.183, 14.048], [7.872, 2.238, 14.252], [0.997, 3.135, 16.417], [8.716, 2.918, 12.692], [8.217, 0.659, 14.951], [6.365, 10.428, 12.479], [7.938, -0.078, 18.216], [8.05, 5.202, 16.734], [5.552, 3.42, 18.99], [8.007, 3.467, 18.372], [5.976, 8.47, 15.176], [2.657, 6.965, 18.307], [3.87, 6.38, 12.872], [9.39, 4.631, 13.7], [0.176, 1.146, 12.466], [1.234, 0.598, 13.832], [4.478, 1.513, 14.275], [5.64, 1.761, 17.1], [2.853, 5.089, 16.604]]}, "run_times": ["melt and quench of 2 cells with the learned potential PET-MAD, 64 runs (165 atoms): 2,270 to 5,485 s each on 4 vCPUs (AMD EPYC, Intel Xeon).", "r²SCAN relaxation, 128 runs (165 atoms): 124 to 843 s each on 16 vCPUs (AMD EPYC, Intel Xeon).", "HSE06 single point, 4 runs (165 atoms): 485 to 1,230 s each on 16 vCPUs (AMD EPYC, Intel Xeon)."]}